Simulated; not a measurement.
{"formula": "TmNiSi2", "space_group": "Cmcm", "property": "surface energy and work function", "of": {"face": "(0 1 0)", "termination": "Si, with Tm at 1.08 Å beneath it as cut"}, "method": {"name": "r²SCAN on a slab", "program": "our DFT code", "known_error": "In our r²SCAN tests, work functions were 0.2 eV too low on average and up to 0.7 (37 faces of 16 crystals), and five elements' mean surface energies within 21% of measurement; compounds' are untested."}, "notes": ["The surface stress is rough: in our test on one face of a metal, it went from 0.8 to 1.9 N/m with the mesh and the thickness.", "The cut breaks 26.3 Tm–Si (3.09 Å) and 13.1 Si–Si (2.35 Å) bonds per nm², for the two new faces together.", "The slab is bare and stoichiometric. A learned potential (PET-OMat) chose its cut and starting positions, from which r²SCAN relaxed it. A reconstruction may have been missed, and no other thickness was tried.", "The remaining notes are on the crystal's structure and ground state.", "Tm is calculated as trivalent, with its 4f electrons held in the core, so their moment and levels are left out. Its PAW file is pslibrary's, regenerated with an added f projector that was set by agreement with VASP."], "values": {"surface_energy_J_per_m2": 2.07, "work_function_eV": 4.97, "tensile_surface_stress_averaged_over_directions_N_per_m": 0.9, "outer_atoms_move_out_from_slab_middle_A": {"Si": -0.07}}, "structure": {"cell": {"a": 3.899, "b": 16.42, "c": 3.907}, "sites": [["Tm", "4c", 0, 0.1059, 0.25], ["Ni", "4c", 0, 0.3242, 0.25], ["Si", "4c", 0, 0.4601, 0.25], ["Si", "4c", 0, 0.7495, 0.25]], "relaxed_in": "r²SCAN", "starting_structure": "a calculated one from the Materials Project", "slab": {"atoms": 16, "thickness_A": 16.4, "surface_cell": {"a": 3.9, "b": 3.91, "gamma": 90.0}}}, "ground_state": {"method": "r²SCAN", "program": "our DFT code", "energy_above_hull_meV_per_atom": 0, "magnetic_order_without_4f_moments": "none"}, "run_times": {"this_property": ["The learned potential PET-OMat, first guess at the structure, which DFT may not use (8 atoms): 10 s on 4 vCPUs (AMD EPYC).", "The learned potential PET-OMat, screening and relaxations of candidate slabs, 3 runs (at most 112 atoms): from 22 s (1 face) to 2.7 min (14 faces) on 16 vCPUs (AMD EPYC), summing to 3.6 min.", "Our DFT code, r²SCAN relaxation in a fixed cell, 2 runs (cell with vacuum): 17 s (16 atoms, 100 k-points, 4 steps) and 35 s (40 atoms, 28 k-points, 5 steps) on 16 vCPUs.", "Our DFT code, r²SCAN relaxation in a fixed cell (24 atoms, 50 k-points, cell with vacuum, 5 steps): 5 s on one H100 GPU.", "Our DFT code, r²SCAN single point (40 atoms, 60 k-points, cell with vacuum): 5 s on one H100 GPU.", "Our DFT code, r²SCAN single point, 3 runs: from 35 s (8 atoms, 1,666 k-points) to 2.6 min (24 atoms, 98 k-points, cell with vacuum) on 4 vCPUs, summing to 4.6 min.", "Our DFT code, r²SCAN single point, 2 runs: 26 s (16 atoms, 196 k-points, cell with vacuum) and 30 s (8 atoms, 1,568 k-points) on 16 vCPUs (Intel Xeon).", "Together these used 1.8 vCPU-hours and 9 s of an H100.", "These runs were for 3 cuts of its faces together."]}}